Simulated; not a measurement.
{"property": "hyperfine couplings of a paramagnetic defect, as ESR and ENDOR would see them", "host": "SiGe, ordered as zinc blende (the real alloy is random)", "formula": "SiGe", "defect": "Sn on a site of Ge next to an interstitial H", "symbol": "Sn_Ge–H_i", "charge": 0, "spin_S": "1/2", "method": "Every coupling is calculated by DFT, and not measured, in the plane-wave PAW program VASP 6.6.1 (a patched build), with the tensors as in Szász, Hornos, Marsman and Gali (Phys. Rev. B 88, 075202). Each is under its method's name: the screened hybrid HSE06; DD-PBE0, an unscreened hybrid with a share of 1/ε∞ = 0.081 of exact exchange (with ε∞ from HSE06 in our DFT code); the meta-GGA r²SCAN; or the GGA PBEsol. With less exact exchange a trapped carrier tends to spread further. The cell has 216 sites, on r²SCAN's lattice from our DFT code, with the Γ point alone, a cutoff of 400 eV and the PAW files Ge_GW, H, Si_GW and Sn_d_GW. The starting structure and the spin came from an earlier search over sites, shapes and spins, in r²SCAN and HSE06 in our DFT code. HSE06 relaxed it at that spin, aiming at forces under 0.05 eV/Å. Each method was then made self-consistent at that one structure and spin, from HSE06's orbitals. To show the one k-point's error, which is probably smaller in the hybrids, PBEsol was also run on a 2×2×2 Monkhorst–Pack mesh. It leaves out the frozen core's polarisation at Ge, Si and Sn. No quadrupole coupling is given for Ge, as the field gradient there depends too much on the PAW file or on spin–orbit coupling. The calculation is scalar-relativistic, with no spin–orbit coupling, and so has no g shift and no orbital term. It has no vibrations either. Nuclear spins, moments and abundances are from EasySpin's table, after Stone (IAEA INDC(NDS)-0658 and 0650).", "lab_check": "For nuclei other than transition-metal guests' own, the method passed its check against 73 measured couplings of 45 centres: HSE06's median error in a coupling's size was 7%, with 65 within 30%. DD-PBE0's was 7%, r²SCAN's 10% and PBEsol's 19%. HSE06's median error in 16 measured quadrupole couplings' sizes was 8%, and 58 of 71 centres had the point group of their source's model. Signs weren't checked, and many of the measured values were read from abstracts or from others' tables. Another 8 measured centres have no finished calculation.", "known_error": "In tests in HSE06 on a few centres, the largest coupling of the atom with the most spin changed by up to 7% in a cell twice as large (5 centres, in SiC, AlN, Si₃N₄ and HfO₂), by up to 3% with a higher cutoff and finer grids (9 centres), and by under 1% when relaxed further (10). In the first two of those tests, weaker couplings changed by up to 11% and 6%. All of those were at the Γ point. For five more centres in smaller cells of InGaZnO₄, In₂O₃ and ZnO, three of them at a mean-value point, the higher cutoff and finer grids changed none by over 4%. In narrower gaps the spin reaches further, and the errors are larger: for Se⁺ in Si, in PBEsol, 512 sites on a mesh changed the nearest Si's coupling by about 20%, and a weaker one by over a factor of two. Each PAW file was tested on a few small radicals or free ions, against all-electron X2C in PySCF in the same functional, with the coupling's operator by our own code. Each isotope below has VASP's error in a for the worst test with s-like spin, and for the worst with pure p or d spin, whose a comes from polarisation alone, where there was such a test. Those errors are percentages of the all-electron HSE06 value, and a positive one lies on the side away from zero. With p or d spin, much of r²SCAN's and PBEsol's difference from HSE06 in a is this error in the core's treatment, so b and the atoms' spins compare the functionals more fairly. The field gradients weren't tested in that way. Quadrupole couplings of B, Zn, Ga, Ge and In may be somewhat off. Searching 61 defects again, with three times the random moves, found a lower state at 7 of their 183 stable charges (4%).", "definitions": "Couplings are for H = S·A·I, with the state's whole spin S, and include the sign of the isotope's magnetic moment. The isotropic part a is the contact term. The axial part b is half of the dipolar principal value of largest size, so an axial tensor has a + 2b along its axis and a − b across it. At g = 2, 28.0 MHz splits a line by 1 mT. Vzz is the electric field gradient's principal value of largest size, and η is |Vxx − Vyy|/|Vzz|. In the methods other than HSE06, b and Vzz are from the principal values whose axes lie nearest to HSE06's. An atom's spin is the net spin, in electrons, of all the space that is nearer to it than to any other atom, so a vacancy's is shared among its neighbours. The parts by angular momentum are those within its PAW sphere, which misses much of a diffuse orbital and can take in some of a neighbour's. Places are in Å from the defect's middle. They and the axes are in the Cartesian frame of the primitive cell below. A small v is a vacancy.", "notes": ["In the search this charge was never the lowest, at any Fermi level in the gap, so it would be seen only out of equilibrium, as after light or irradiation.", "In PBEsol on the mesh a level is partly filled, or a filled one lies above an empty one, so there the state isn't a gapped ground state at this spin.", "In PBEsol the largest coupling of the atom with the most spin differs between the one k-point and the mesh by 41% of the larger, so the other methods' values may be rough too."], "structure_in_HSE06": {"in_words": "One H lies between the sites, with 1 Si at 1.56 Å. One Sn lies on a 4-fold site of Ge, with 4 Si at 2.55 to 2.85 Å. Those two atoms are 4.41 Å apart.", "atoms_as_element_x_y_z_spin": ["H -1.27 1.27 -1.27 0.06", "Sn 1.27 -1.27 1.27 0.26", "Si -0.37 0.37 -0.37 0.06", "Si -2.82 2.82 0.00 0.02", "Si 0.00 2.82 -2.82 0.02", "Si -2.82 0.00 -2.82 0.02", "Si -0.13 -2.78 2.78 0.03", "Si 2.78 -2.78 -0.13 0.03", "Si 2.78 0.13 2.78 0.03", "Ge -1.47 1.47 1.45 0.03", "Ge 1.45 1.47 -1.47 0.03", "Ge -1.47 -1.45 -1.47 0.03", "Ge -1.40 4.17 -1.41 0.00", "Ge -4.17 1.40 -1.41 0.00", "Ge -1.40 1.40 -4.17 0.00"]}, "spin_on_all_atoms_by_element": {"HSE06": {"Ge": 0.29, "H": 0.06, "Si": 0.38, "Sn": 0.26}, "DD-PBE0": {"Ge": 0.34, "H": 0.04, "Si": 0.43, "Sn": 0.19}, "r²SCAN": {"Ge": 0.34, "H": 0.05, "Si": 0.41, "Sn": 0.21}, "PBEsol": {"Ge": 0.39, "H": 0.02, "Si": 0.47, "Sn": 0.12}, "PBEsol on the mesh": {"Ge": 0.33, "H": 0.06, "Si": 0.42, "Sn": 0.2}}, "isotopes": {"¹¹⁹Sn": {"I": "1/2", "γ/2π_MHz/T": -15.966, "natural_abundance_percent": 8.59, "tests_on_radicals": {"with s-like spin": {"all_electron_a_in_HSE06_MHz": -4108, "VASP's_error_percent": {"HSE06": -2, "r²SCAN": -3, "PBEsol": 4}}, "with pure p spin": {"all_electron_a_in_HSE06_MHz": -1134, "VASP's_error_percent": {"HSE06": -9, "r²SCAN": -22, "PBEsol": 8}}, "VASP's_error_in_b_in_HSE06_percent": 0}}, "¹H": {"I": "1/2", "γ/2π_MHz/T": 42.577, "natural_abundance_percent": 99.9885, "tests_on_radicals": {"with s-like spin": {"all_electron_a_in_HSE06_MHz": 1440, "VASP's_error_percent": {"HSE06": 0, "r²SCAN": 1, "PBEsol": 0}}}}, "⁷³Ge": {"I": "9/2", "γ/2π_MHz/T": -1.49, "Q_barn": -0.19, "natural_abundance_percent": 7.73, "tests_on_radicals": {"with s-like spin": {"all_electron_a_in_HSE06_MHz": -209, "VASP's_error_percent": {"HSE06": 1, "r²SCAN": -2, "PBEsol": 1}}, "with pure p spin": {"all_electron_a_in_HSE06_MHz": -60.2, "VASP's_error_percent": {"HSE06": -3, "r²SCAN": -14, "PBEsol": 0}}, "VASP's_error_in_b_in_HSE06_percent": 1}}, "²⁹Si": {"I": "1/2", "γ/2π_MHz/T": -8.465, "natural_abundance_percent": 4.6832, "tests_on_radicals": {"with s-like spin": {"all_electron_a_in_HSE06_MHz": -416, "VASP's_error_percent": {"HSE06": 1, "r²SCAN": -5, "PBEsol": 2}}, "with pure p spin": {"all_electron_a_in_HSE06_MHz": -145, "VASP's_error_percent": {"HSE06": 3, "r²SCAN": -15, "PBEsol": 8}}, "VASP's_error_in_b_in_HSE06_percent": -1}}}, "about_the_shells": "No symmetry was imposed on the runs. The approximate point group has those of the crystal's operations that keep the nearby atoms within 0.07 Å (0.2 Å in a flexible network, if its bonds match), and the main spins and their couplings within 15%, in HSE06 or on a mesh if one was run. Spins and tensors are averaged over it, since the supercell and its k-point often have less symmetry than the defect. Where they split like nuclei by more than that, the group found is too low. A shell is the nuclei of one element that lie about as far from the defect's middle and whose principal values match within about 5% of the largest, by symmetry or by chance. Its values are their mean, and its place, neighbours and axis are those of one of them. Only the defect's own atoms, those with the most spin and the most strongly coupled are given, and none that lies nearly as close to the defect's image in the next cell. The values are for one frozen structure, whose spin can be gathered on fewer atoms than ESR finds. A real centre that hops or tunnels between like distortions shows their average, and one on another of the host's sites may differ.", "approximate_point_group": "C3v", "shells": [{"nucleus": "¹¹⁹Sn", "count": 1, "role": "the defect's own and the one with the most spin in HSE06", "caution": "Some of these results are doubtful; see the notes after them.", "place_Å": "1.27 -1.27 1.27", "neighbours": "4 Si at 2.55 to 2.85 Å", "spin_on_each_atom": {"HSE06": 0.262, "DD-PBE0": 0.189, "r²SCAN": 0.211, "PBEsol": 0.125, "PBEsol on the mesh": 0.197}, "spin_in_its_sphere_in_HSE06": {"s": 0.036, "p": 0.15}, "isotropic_a_MHz": {"HSE06": -1505, "DD-PBE0": -1065, "r²SCAN": -1198, "PBEsol": -748, "PBEsol on the mesh": -1301}, "axial_b_MHz": {"HSE06": -261, "DD-PBE0": -191, "r²SCAN": -210, "PBEsol": -126, "PBEsol on the mesh": -195}, "principal_values_in_HSE06_MHz": [-2027, -1244, -1244], "axis_of_b_in_HSE06": "-0.58 0.58 -0.58", "notes_on_the_results": {"caution": ["Between the one k-point and the mesh, PBEsol differs by over a third in this shell's largest hyperfine coupling, so every method is rough there."]}}, {"nucleus": "¹H", "count": 1, "role": "the defect's own", "caution": "Some of these results are doubtful; see the notes after them.", "place_Å": "-1.27 1.27 -1.27", "from_the_nearest_atom_with_the_most_spin_Å": 4.41, "neighbours": "1 Si at 1.56 Å", "spin_on_each_atom": {"HSE06": 0.064, "DD-PBE0": 0.041, "r²SCAN": 0.047, "PBEsol": 0.022, "PBEsol on the mesh": 0.057}, "spin_in_its_sphere_in_HSE06": {"s": 0.033}, "isotropic_a_MHz": {"HSE06": 127, "DD-PBE0": 76.1, "r²SCAN": 97.0, "PBEsol": 35.2, "PBEsol on the mesh": 104}, "axial_b_MHz": {"HSE06": 0.1, "DD-PBE0": 0.09, "r²SCAN": 0.06, "PBEsol": 0.09, "PBEsol on the mesh": 0.36}, "principal_values_in_HSE06_MHz": [127, 126, 126], "notes_on_the_results": {"caution": ["Between the one k-point and the mesh, PBEsol differs by over a third in this shell's largest hyperfine coupling, so every method is rough there."]}}, {"nucleus": "⁷³Ge", "count": 3, "caution": "Some of these results are doubtful; see the notes after them.", "place_Å": "-1.47 1.47 1.45", "from_the_nearest_atom_with_the_most_spin_Å": 3.88, "neighbours": "4 Si at 2.39 to 2.41 Å and 1 H at 2.74 Å", "spin_on_each_atom": {"HSE06": 0.034, "DD-PBE0": 0.026, "r²SCAN": 0.029, "PBEsol": 0.019, "PBEsol on the mesh": 0.029}, "spin_in_its_sphere_in_HSE06": {"s": 0.004, "p": 0.019, "d": 0.001}, "isotropic_a_MHz": {"HSE06": -12.0, "DD-PBE0": -8.45, "r²SCAN": -9.77, "PBEsol": -5.74, "PBEsol on the mesh": -10.9}, "axial_b_MHz": {"HSE06": -2.05, "DD-PBE0": -1.55, "r²SCAN": -1.75, "PBEsol": -1.14, "PBEsol on the mesh": -1.58}, "principal_values_in_HSE06_MHz": [-16.1, -10.2, -9.84], "axis_of_b_in_HSE06": "0.63 -0.63 -0.45", "notes_on_the_results": {"caution": ["Between the one k-point and the mesh, PBEsol differs by over a third in this shell's largest hyperfine coupling, so every method is rough there."]}}, {"nucleus": "²⁹Si", "count": 3, "caution": "Some of these results are doubtful; see the notes after them.", "place_Å": "2.78 -2.78 -0.13", "from_the_nearest_atom_with_the_most_spin_Å": 2.55, "neighbours": "3 Ge at 2.39 to 2.40 Å and 1 Sn at 2.55 Å", "spin_on_each_atom": {"HSE06": 0.033, "DD-PBE0": 0.028, "r²SCAN": 0.027, "PBEsol": 0.022, "PBEsol on the mesh": 0.031}, "spin_in_its_sphere_in_HSE06": {"s": 0.001, "p": 0.009, "d": 0.002}, "isotropic_a_MHz": {"HSE06": -4.83, "DD-PBE0": -3.44, "r²SCAN": -6.22, "PBEsol": -2.77, "PBEsol on the mesh": -7.31}, "axial_b_MHz": {"HSE06": -3.56, "DD-PBE0": -3.16, "r²SCAN": -3.11, "PBEsol": -2.5, "PBEsol on the mesh": -3.08}, "principal_values_in_HSE06_MHz": [-11.9, -1.82, -0.73], "axis_of_b_in_HSE06": "0.69 -0.69 -0.22", "notes_on_the_results": {"caution": ["Between the one k-point and the mesh, PBEsol differs by over a third in this shell's largest hyperfine coupling, so every method is rough there."]}}, {"nucleus": "²⁹Si", "count": 3, "caution": "Some of these results are doubtful; see the notes after them.", "place_Å": "5.52 -5.52 -0.04", "from_the_nearest_atom_with_the_most_spin_Å": 6.14, "neighbours": "4 Ge at 2.40 Å", "spin_on_each_atom": {"HSE06": 0.013, "DD-PBE0": 0.012, "r²SCAN": 0.012, "PBEsol": 0.01, "PBEsol on the mesh": 0.013}, "spin_in_its_sphere_in_HSE06": {"s": 0.001, "p": 0.005}, "isotropic_a_MHz": {"HSE06": -5.92, "DD-PBE0": -4.37, "r²SCAN": -6.24, "PBEsol": -3.42, "PBEsol on the mesh": -7.89}, "axial_b_MHz": {"HSE06": -1.69, "DD-PBE0": -1.55, "r²SCAN": -1.59, "PBEsol": -1.26, "PBEsol on the mesh": -1.42}, "principal_values_in_HSE06_MHz": [-9.3, -4.45, -4.02], "axis_of_b_in_HSE06": "0.64 -0.64 -0.42", "notes_on_the_results": {"caution": ["Between the one k-point and the mesh, PBEsol differs by over a third in this shell's largest hyperfine coupling, so every method is rough there."]}}, {"nucleus": "²⁹Si", "count": 3, "place_Å": "-2.82 2.82 0.00", "from_the_nearest_atom_with_the_most_spin_Å": 5.93, "neighbours": "4 Ge at 2.40 to 2.41 Å and 1 H at 2.53 Å", "spin_on_each_atom": {"HSE06": 0.022, "DD-PBE0": 0.022, "r²SCAN": 0.023, "PBEsol": 0.019, "PBEsol on the mesh": 0.019}, "spin_in_its_sphere_in_HSE06": {"p": 0.01}, "isotropic_a_MHz": {"HSE06": -1.05, "DD-PBE0": -1.09, "r²SCAN": -5.44, "PBEsol": -1.87, "PBEsol on the mesh": -1.22}, "axial_b_MHz": {"HSE06": -3.42, "DD-PBE0": -3.42, "r²SCAN": -3.55, "PBEsol": -3.04, "PBEsol on the mesh": -2.72}, "principal_values_in_HSE06_MHz": [-7.89, 2.55, 2.19], "axis_of_b_in_HSE06": "-0.60 0.60 -0.52"}, {"nucleus": "⁷³Ge", "count": 3, "caution": "Some of these results are doubtful; see the notes after them.", "place_Å": "4.13 -4.13 1.34", "from_the_nearest_atom_with_the_most_spin_Å": 4.04, "neighbours": "4 Si at 2.40 Å", "spin_on_each_atom": {"HSE06": 0.024, "DD-PBE0": 0.022, "r²SCAN": 0.022, "PBEsol": 0.018, "PBEsol on the mesh": 0.023}, "spin_in_its_sphere_in_HSE06": {"s": 0.001, "p": 0.014, "d": 0.001}, "isotropic_a_MHz": {"HSE06": -4.15, "DD-PBE0": -2.69, "r²SCAN": -4.02, "PBEsol": -1.86, "PBEsol on the mesh": -4.05}, "axial_b_MHz": {"HSE06": -1.57, "DD-PBE0": -1.44, "r²SCAN": -1.52, "PBEsol": -1.2, "PBEsol on the mesh": -1.35}, "principal_values_in_HSE06_MHz": [-7.28, -2.68, -2.48], "axis_of_b_in_HSE06": "-0.59 0.59 -0.55", "notes_on_the_results": {"caution": ["Between the one k-point and the mesh, PBEsol differs by over a third in this shell's largest hyperfine coupling, so every method is rough there."]}}, {"nucleus": "²⁹Si", "count": 1, "place_Å": "-0.37 0.37 -0.37", "from_the_nearest_atom_with_the_most_spin_Å": 2.85, "neighbours": "1 H at 1.56 Å, 3 Ge at 2.39 Å and 1 Sn at 2.85 Å", "spin_on_each_atom": {"HSE06": 0.062, "DD-PBE0": 0.053, "r²SCAN": 0.045, "PBEsol": 0.039, "PBEsol on the mesh": 0.058}, "spin_in_its_sphere_in_HSE06": {"p": -0.007, "d": 0.018}, "isotropic_a_MHz": {"HSE06": 2.91, "DD-PBE0": -7.59, "r²SCAN": 0.93, "PBEsol": -11.0, "PBEsol on the mesh": -13.5}, "axial_b_MHz": {"HSE06": 1.33, "DD-PBE0": 0.08, "r²SCAN": 1.38, "PBEsol": -0.65, "PBEsol on the mesh": 0.19}, "principal_values_in_HSE06_MHz": [5.57, 1.58, 1.58], "axis_of_b_in_HSE06": "-0.58 0.58 -0.58"}], "agreement_between_methods": {"about": "Each is against HSE06. The overlap is 1 − Σ|s − s′|/Σ(|s| + |s′|) over all atoms, and is 1 where their spins are the same. The counts and the mean are over the shells above that have a principal value of 5 MHz or more in HSE06, and the mean is of the changes' sizes, in the principal value whose axis lies nearest to that of HSE06's largest.", "DD-PBE0": {"overlap_of_the_atoms'_spins": 0.85, "shells_with_the_same_sign_of_a": "7 of 8", "same_strongest_shell": true, "mean_change_in_the_largest_principal_value_percent": 49}, "r²SCAN": {"overlap_of_the_atoms'_spins": 0.87, "shells_with_the_same_sign_of_a": "8 of 8", "same_strongest_shell": true, "mean_change_in_the_largest_principal_value_percent": 20}, "PBEsol": {"overlap_of_the_atoms'_spins": 0.69, "shells_with_the_same_sign_of_a": "7 of 8", "same_strongest_shell": true, "mean_change_in_the_largest_principal_value_percent": 76}}, "host_crystal": {"space_group": "F-43m", "primitive_cell_Å": ["2.7734 -2.7734 0.0000", "-2.7734 0.0000 -2.7734", "2.7734 2.7734 0.0000"], "supercell_matrix": [[3, 6, 3], [3, 0, 3], [3, 0, -3]], "nearest_image_Å": 16.6}, "run_times": ["a rough start in PBEsol or PBEsol+U, an HSE06 relaxation, and the couplings in HSE06 and then in the three other methods, and in PBEsol on a mesh, in VASP (217 atoms): 12,563 s on 32 vCPUs (AMD EPYC)."]}